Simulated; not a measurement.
{"material": "amorphous La₀.₈Ta₀.₂O₁.₇ on InGaAs₂", "family": "amorphous insulators on silicon, germanium and other cubic channels", "design": {"channel": "InGaAs2", "host": "La", "guest": "Ta", "share": 0.2, "nitrogen": 0}, "what": "one periodic stack of amorphous La₀.₈Ta₀.₂O₁.₇ and InGaAs₂(001), with two interfaces", "formula": "Ga24In24La37Ta9As40O90", "method": "A stack is periodic, with two abrupt interfaces on InGaAs₂(001), and has no native oxide, interlayer, hydrogen or fixed charge. Both of the channel's faces end in Ga and In. The insulator has just enough extra anions to take the electrons of the faces' cut bonds. The channel is an unstrained, ordered cell of eight atoms, and not a random alloy. The insulator was melted and quenched between the faces by the learned potential PET-MAD, with every mass set to 25 u, under restraints that keep the channel whole, its back bonds free of anions, the anions apart and the film unpolarised. Then r²SCAN relaxed it for up to about eight steps at one k-point, with the channel's inner planes held, and lined up the two sides by the potentials at their atoms. The insulator's edges are medians over 6 cells of the glass alone, which PET-MAD quenched and r²SCAN relaxed. They are from PBE0 with 1/ε∞ of exact exchange, in one snapshot of PET-MAD's zero-point and 300 K vibrations. The channel's edges are HSE06's at r²SCAN's lattice, with the valence edge raised as spin–orbit coupling raises r²SCAN's. The code is our DFT code, but for the channel's lattice and spin–orbit shift and the glass's ε∞, which are VASP's.", "check_against_measurements": {"summary": "This method failed its check, against internal photoemission from one group on 12 channels and photoemission from seven groups on silicon. Between channels, a change in the insulator's conduction edge over the channel's valence edge was 0.68 eV off (root mean square), where 0.5 was allowed and predicting no change gives 0.70. A change of insulator was 0.69 eV off for electrons, against 0.64, and 0.87 for holes, against 0.92. Without silica, both were about twice as far off as predicting no change. Against internal photoemission, the conduction edges of insulators other than silica lay 0.5 eV too low on silicon, on average, and 0.5 eV too high on germanium. Barriers for holes were 0.7 eV too high on average, and Al₂O₃'s and HfO₂'s on silicon 0.9 to 2.3 eV too high. Nine of the alloy channels weren't compared, SiGe among them. The channel's gap, which the barrier for electrons subtracts, is unchecked, as are the density, the permittivity and the bonds.", "properties": {}}, "caveats": ["The potential feels no long-range field, and it sets where the ions near the interface end up, and so the interface's dipole. Melting eight pairs again in r²SCAN moved their mean barriers by up to 0.7 eV, and the standard errors leave that out.", "A stack has a gap if r²SCAN gives it over 0.3 eV at its one k-point. The others are averaged in, and the mean is unsound if they are the majority.", "By our own rule, a cell is partly crystallised if its cations' strongest Bragg peak is over half a perfect crystal's. Glassy ones have 0.15 to 0.4 of it, and some lie between.", "The hybrid's gaps of these glasses can miss those of real films by about 2 eV either way. Silica's is 9.9 eV against a measured 8.9 (Afanas'ev and Stesmans, 2000)."], "this_stack": {"electron_barrier_ev": 2.8, "hole_barrier_ev": 2.161, "r2scan_gap_at_one_k_point_ev": 1.592}, "mean_of_all_stacks": {"electron_barrier_ev": 2.931, "hole_barrier_ev": 2.033, "percent_with_a_gap": 100.0}, "partly_crystallised": false, "strongest_bragg_peak_of_the_cations": 0.35, "mean_atom_of_the_channel_faces": {"bonds_to_insulator_anions": 2.125, "bonds_to_insulator_cations": 0.0, "bonds_along_the_face": 0.0, "share_with_under_four_bonds": 0.0}, "largest_force_left_ev_angstrom": 0.463, "quench_ps": 13.8, "structure_from_learned_potential": {"lattice_angstrom": [[11.782, 0.0, 0.0], [0.0, 11.782, 0.0], [0.0, 0.0, 32.902]], "sites_fractional": [["Ga", 0.0018, 0.9792, 0.4498], ["In", 0.2936, 0.2785, 0.4474], ["Ga", 0.9872, 0.4914, 0.4501], ["In", 0.3003, 0.7968, 0.4484], ["Ga", 0.5153, 0.9996, 0.4483], ["In", 0.7782, 0.2798, 0.4492], ["Ga", 0.4953, 0.4908, 0.446], ["In", 0.7767, 0.77, 0.4439], ["As", 0.122, 0.3756, 0.408], ["As", 0.4017, 0.1303, 0.4037], ["As", 0.1289, 0.8753, 0.4042], ["As", 0.391, 0.6326, 0.4048], ["As", 0.6225, 0.3754, 0.4032], ["As", 0.8964, 0.129, 0.4082], ["As", 0.6215, 0.8745, 0.4025], ["As", 0.8919, 0.6237, 0.4026], ["Ga", 0.0055, 0.2515, 0.36], ["In", 0.2566, 0.0081, 0.3588], ["Ga", 0.0072, 0.752, 0.3583], ["In", 0.2508, 0.5051, 0.3599], ["Ga", 0.5072, 0.2534, 0.3571], ["In", 0.7575, 0.0086, 0.3597], ["Ga", 0.5034, 0.7504, 0.3574], ["In", 0.7519, 0.5036, 0.3577], ["As", 0.1151, 0.125, 0.3133], ["As", 0.385, 0.375, 0.3133], ["As", 0.1151, 0.625, 0.3133], ["As", 0.385, 0.875, 0.3133], ["As", 0.6151, 0.125, 0.3133], ["As", 0.885, 0.375, 0.3133], ["As", 0.6151, 0.625, 0.3133], ["As", 0.885, 0.875, 0.3133], ["Ga", 0.0, 0.0, 0.2686], ["In", 0.25, 0.25, 0.2686], ["Ga", 0.0, 0.5, 0.2686], ["In", 0.25, 0.75, 0.2686], ["Ga", 0.5, 0.0, 0.2686], ["In", 0.75, 0.25, 0.2686], ["Ga", 0.5, 0.5, 0.2686], ["In", 0.75, 0.75, 0.2686], ["As", 0.1151, 0.375, 0.2238], ["As", 0.385, 0.125, 0.2238], ["As", 0.1151, 0.875, 0.2238], ["As", 0.385, 0.625, 0.2238], ["As", 0.6151, 0.375, 0.2238], ["As", 0.885, 0.125, 0.2238], ["As", 0.6151, 0.875, 0.2238], ["As", 0.885, 0.625, 0.2238], ["Ga", 0.0, 0.25, 0.179], ["In", 0.25, 0.0, 0.179], ["Ga", 0.0, 0.75, 0.179], ["In", 0.25, 0.5, 0.179], ["Ga", 0.5, 0.25, 0.179], ["In", 0.75, 0.0, 0.179], ["Ga", 0.5, 0.75, 0.179], ["In", 0.75, 0.5, 0.179], ["As", 0.1151, 0.125, 0.1343], ["As", 0.385, 0.375, 0.1343], ["As", 0.1151, 0.625, 0.1343], ["As", 0.385, 0.875, 0.1343], ["As", 0.6151, 0.125, 0.1343], ["As", 0.885, 0.375, 0.1343], ["As", 0.6151, 0.625, 0.1343], ["As", 0.885, 0.875, 0.1343], ["Ga", 0.0033, 0.9952, 0.0897], ["In", 0.257, 0.2439, 0.0882], ["Ga", 0.0024, 0.4957, 0.0899], ["In", 0.252, 0.7528, 0.0887], ["Ga", 0.4961, 0.0011, 0.0896], ["In", 0.75, 0.2506, 0.0893], ["Ga", 0.4967, 0.5016, 0.0908], ["In", 0.7534, 0.7462, 0.088], ["As", 0.1287, 0.3847, 0.0429], ["As", 0.3695, 0.1007, 0.0424], ["As", 0.112, 0.8684, 0.0412], ["As", 0.3896, 0.6298, 0.0425], ["As", 0.6089, 0.3773, 0.0461], ["As", 0.8859, 0.118, 0.0455], ["As", 0.6152, 0.877, 0.0449], ["As", 0.8827, 0.6066, 0.0428], ["Ga", 0.014, 0.2418, 0.0081], ["In", 0.207, 0.9854, 0.9821], ["Ga", 0.005, 0.7259, 0.0005], ["In", 0.2328, 0.5436, 0.9958], ["Ga", 0.5073, 0.2255, 0.0106], ["In", 0.7401, 0.0088, 0.9995], ["Ga", 0.5228, 0.739, 0.9993], ["In", 0.7186, 0.5139, 0.9979], ["O", 0.5724, 0.6295, 0.8858], ["O", 0.3724, 0.9292, 0.606], ["O", 0.3133, 0.3689, 0.873], ["O", 0.4545, 0.7933, 0.9495], ["La", 0.8317, 0.3882, 0.5501], ["La", 0.5407, 0.3903, 0.9158], ["La", 0.5194, 0.0435, 0.934], ["La", 0.912, 0.8833, 0.5386], ["O", 0.1058, 0.7771, 0.6741], ["O", 0.5987, 0.6768, 0.6396], ["O", 0.1079, 0.5335, 0.6544], ["La", 0.2352, 0.9979, 0.8714], ["Ta", 0.6881, 0.114, 0.5394], ["O", 0.2553, 0.3232, 0.7033], ["O", 0.8917, 0.732, 0.7787], ["O", 0.0785, 0.7543, 0.5629], ["La", 0.9259, 0.5972, 0.6541], ["La", 0.1406, 0.2874, 0.8311], ["O", 0.7136, 0.2504, 0.5069], ["O", 0.3433, 0.6362, 0.8829], ["O", 0.5597, 0.3637, 0.8439], ["O", 0.3775, 0.8402, 0.8579], ["O", 0.8535, 0.0771, 0.8083], ["O", 0.5349, 0.4017, 0.5966], ["O", 0.6065, 0.837, 0.7179], ["La", 0.5085, 0.6552, 0.7161], ["O", 0.1198, 0.1438, 0.9824], ["O", 0.9333, 0.479, 0.7104], ["O", 0.8696, 0.1175, 0.6823], ["O", 0.8277, 0.7704, 0.6889], ["La", 0.919, 0.4295, 0.9168], ["O", 0.116, 0.653, 0.9682], ["O", 0.9912, 0.2717, 0.5606], ["O", 0.1124, 0.0367, 0.6033], ["O", 0.8918, 0.8838, 0.8731], ["O", 0.7439, 0.216, 0.5866], ["O", 0.4599, 0.047, 0.7433], ["O", 0.4031, 0.3974, 0.4759], ["O", 0.6054, 0.0409, 0.4931], ["Ta", 0.6348, 0.6523, 0.5285], ["O", 0.3537, 0.7605, 0.6874], ["O", 0.1411, 0.0885, 0.8134], ["La", 0.7066, 0.8633, 0.637], ["O", 0.1253, 0.4296, 0.9202], ["O", 0.7576, 0.7377, 0.5096], ["O", 0.6942, 0.6365, 0.7461], ["O", 0.1325, 0.8333, 0.843], ["La", 0.9825, 0.2621, 0.7152], ["O", 0.411, 0.066, 0.8397], ["O", 0.7217, 0.4441, 0.9392], ["O", 0.5347, 0.1923, 0.8897], ["O", 0.374, 0.255, 0.7946], ["O", 0.8868, 0.8856, 0.4675], ["La", 0.109, 0.4079, 0.6008], ["O", 0.6167, 0.1476, 0.8054], ["O", 0.687, 0.5579, 0.5698], ["O", 0.8499, 0.937, 0.7399], ["La", 0.9795, 0.9424, 0.6894], ["O", 0.747, 0.4708, 0.6486], ["O", 0.9589, 0.3688, 0.8515], ["O", 0.1028, 0.1145, 0.7138], ["O", 0.3299, 0.4854, 0.9455], ["O", 0.0416, 0.2641, 0.6468], ["La", 0.4062, 0.3158, 0.5459], ["O", 0.4173, 0.1608, 0.6653], ["O", 0.5824, 0.5646, 0.4858], ["O", 0.8127, 0.263, 0.7526], ["La", 0.9137, 0.1321, 0.6118], ["La", 0.7995, 0.2675, 0.8243], ["La", 0.9761, 0.9231, 0.8024], ["O", 0.0588, 0.9946, 0.5018], ["La", 0.9495, 0.5467, 0.8113], ["O", 0.6141, 0.1303, 0.9864], ["O", 0.7774, 0.4653, 0.8006], ["O", 0.6968, 0.8654, 0.7937], ["La", 0.4422, 0.3008, 0.7257], ["Ta", 0.1487, 0.6461, 0.5289], ["O", 0.1125, 0.9371, 0.9277], ["La", 0.1517, 0.4847, 0.718], ["Ta", 0.2179, 0.8021, 0.7167], ["O", 0.3224, 0.0542, 0.9383], ["O", 0.8807, 0.4065, 0.4775], ["O", 0.4062, 0.916, 0.476], ["Ta", 0.248, 0.4996, 0.8933], ["O", 0.8239, 0.1636, 0.8867], ["O", 0.2611, 0.7301, 0.505], ["O", 0.9128, 0.7747, 0.9587], ["La", 0.501, 0.9047, 0.7934], ["La", 0.9705, 0.0993, 0.925], ["O", 0.2828, 0.206, 0.5043], ["O", 0.5358, 0.4606, 0.7561], ["La", 0.1309, 0.1438, 0.5392], ["La", 0.5982, 0.5502, 0.8131], ["La", 0.4723, 0.9425, 0.5464], ["O", 0.6449, 0.6651, 0.9759], ["O", 0.6269, 0.2613, 0.7018], ["La", 0.4518, 0.9588, 0.6803], ["O", 0.0522, 0.5828, 0.4902], ["La", 0.2481, 0.061, 0.7561], ["La", 0.1994, 0.861, 0.6158], ["O", 0.1363, 0.1759, 0.8936], ["O", 0.7249, 0.9557, 0.9395], ["Ta", 0.766, 0.7853, 0.7464], ["O", 0.4443, 0.2731, 0.9614], ["O", 0.5876, 0.8594, 0.8826], ["O", 0.9036, 0.6157, 0.8826], ["O", 0.203, 0.6619, 0.7474], ["La", 0.7284, 0.4296, 0.725], ["O", 0.1017, 0.8946, 0.746], ["O", 0.6367, 0.0298, 0.6623], ["O", 0.2467, 0.9576, 0.6839], ["La", 0.586, 0.2114, 0.6332], ["La", 0.0444, 0.7591, 0.9024], ["Ta", 0.4695, 0.7505, 0.8943], ["O", 0.9405, 0.5051, 0.5899], ["La", 0.271, 0.7098, 0.8149], ["La", 0.7174, 0.0955, 0.732], ["O", 0.4692, 0.6956, 0.7906], ["La", 0.755, 0.7512, 0.9202], ["O", 0.1536, 0.5579, 0.8494], ["O", 0.255, 0.2614, 0.5871], ["O", 0.2202, 0.5321, 0.5567], ["La", 0.2223, 0.1656, 0.6523], ["Ta", 0.4905, 0.208, 0.8316], ["O", 0.8435, 0.0638, 0.5396], ["O", 0.5294, 0.1577, 0.5609], ["La", 0.2496, 0.2555, 0.9452], ["O", 0.5243, 0.4812, 0.6751], ["O", 0.528, 0.7475, 0.5484], ["O", 0.0758, 0.3888, 0.7757], ["O", 0.8857, 0.9186, 0.6162], ["O", 0.9466, 0.2768, 0.9596], ["O", 0.6575, 0.9688, 0.5717], ["La", 0.7414, 0.9997, 0.8591], ["O", 0.3137, 0.8658, 0.7635], ["Ta", 0.6077, 0.5187, 0.6286]]}, "structure_after_r2scan": {"lattice_angstrom": [[11.782, 0.0, 0.0], [0.0, 11.782, 0.0], [0.0, 0.0, 32.902]], "sites_fractional": [["Ga", 0.9969, 0.9777, 0.4496], ["In", 0.2907, 0.2791, 0.4474], ["Ga", 0.9821, 0.492, 0.449], ["In", 0.2983, 0.7954, 0.4476], ["Ga", 0.5107, 0.0005, 0.448], ["In", 0.7748, 0.2809, 0.4489], ["Ga", 0.4908, 0.4928, 0.4459], ["In", 0.7725, 0.7672, 0.4455], ["As", 0.1183, 0.3739, 0.4077], ["As", 0.399, 0.1316, 0.4032], ["As", 0.1255, 0.873, 0.4042], ["As", 0.3889, 0.633, 0.4035], ["As", 0.6182, 0.3751, 0.4031], ["As", 0.8947, 0.1301, 0.408], ["As", 0.6187, 0.8726, 0.4031], ["As", 0.8887, 0.6257, 0.402], ["Ga", 0.0042, 0.2509, 0.3597], ["In", 0.2546, 0.0065, 0.3594], ["Ga", 0.0058, 0.7519, 0.3582], ["In", 0.2488, 0.5033, 0.3603], ["Ga", 0.5059, 0.2531, 0.357], ["In", 0.7558, 0.0067, 0.3605], ["Ga", 0.5032, 0.7504, 0.3573], ["In", 0.75, 0.5021, 0.3581], ["As", 0.1151, 0.125, 0.3133], ["As", 0.385, 0.375, 0.3133], ["As", 0.1151, 0.625, 0.3133], ["As", 0.385, 0.875, 0.3133], ["As", 0.6151, 0.125, 0.3133], ["As", 0.885, 0.375, 0.3133], ["As", 0.6151, 0.625, 0.3133], ["As", 0.885, 0.875, 0.3133], ["Ga", 0.0, 0.0, 0.2686], ["In", 0.25, 0.25, 0.2686], ["Ga", 0.0, 0.5, 0.2686], ["In", 0.25, 0.75, 0.2686], ["Ga", 0.5, 0.0, 0.2686], ["In", 0.75, 0.25, 0.2686], ["Ga", 0.5, 0.5, 0.2686], ["In", 0.75, 0.75, 0.2686], ["As", 0.1151, 0.375, 0.2238], ["As", 0.385, 0.125, 0.2238], ["As", 0.1151, 0.875, 0.2238], ["As", 0.385, 0.625, 0.2238], ["As", 0.6151, 0.375, 0.2238], ["As", 0.885, 0.125, 0.2238], ["As", 0.6151, 0.875, 0.2238], ["As", 0.885, 0.625, 0.2238], ["Ga", 0.0, 0.25, 0.179], ["In", 0.25, 0.0, 0.179], ["Ga", 0.0, 0.75, 0.179], ["In", 0.25, 0.5, 0.179], ["Ga", 0.5, 0.25, 0.179], ["In", 0.75, 0.0, 0.179], ["Ga", 0.5, 0.75, 0.179], ["In", 0.75, 0.5, 0.179], ["As", 0.1151, 0.125, 0.1343], ["As", 0.385, 0.375, 0.1343], ["As", 0.1151, 0.625, 0.1343], ["As", 0.385, 0.875, 0.1343], ["As", 0.6151, 0.125, 0.1343], ["As", 0.885, 0.375, 0.1343], ["As", 0.6151, 0.625, 0.1343], ["As", 0.885, 0.875, 0.1343], ["Ga", 0.998, 0.9977, 0.088], ["In", 0.253, 0.2474, 0.0876], ["Ga", 0.0025, 0.4961, 0.0903], ["In", 0.2509, 0.7519, 0.0874], ["Ga", 0.4916, 0.0042, 0.0889], ["In", 0.7515, 0.2483, 0.089], ["Ga", 0.4955, 0.5003, 0.0894], ["In", 0.7485, 0.7514, 0.088], ["As", 0.1227, 0.3861, 0.043], ["As", 0.3605, 0.1005, 0.0426], ["As", 0.1033, 0.8666, 0.0411], ["As", 0.3769, 0.6187, 0.0412], ["As", 0.6069, 0.3692, 0.0466], ["As", 0.876, 0.1145, 0.0416], ["As", 0.6063, 0.8768, 0.0446], ["As", 0.8788, 0.6087, 0.0458], ["Ga", 0.0086, 0.2446, 0.0069], ["In", 0.1849, 0.9862, 0.9813], ["Ga", 0.9914, 0.7257, 0.0], ["In", 0.2204, 0.5373, 0.9891], ["Ga", 0.4929, 0.2273, 0.0082], ["In", 0.714, 0.0122, 0.9947], ["Ga", 0.511, 0.7321, 0.0007], ["In", 0.7206, 0.5107, 0.0021], ["O", 0.567, 0.6083, 0.8917], ["O", 0.358, 0.9349, 0.6055], ["O", 0.2849, 0.365, 0.8736], ["O", 0.4483, 0.7833, 0.9492], ["La", 0.8183, 0.3933, 0.5501], ["La", 0.5463, 0.4029, 0.9213], ["La", 0.4967, 0.014, 0.926], ["La", 0.9084, 0.884, 0.5392], ["O", 0.0859, 0.7711, 0.672], ["O", 0.5795, 0.6785, 0.6381], ["O", 0.0945, 0.5222, 0.6572], ["La", 0.2173, 0.9922, 0.8698], ["Ta", 0.6753, 0.12, 0.5391], ["O", 0.2284, 0.2921, 0.7142], ["O", 0.865, 0.7278, 0.7783], ["O", 0.0774, 0.7521, 0.5602], ["La", 0.9115, 0.5919, 0.6574], ["La", 0.1285, 0.2818, 0.8295], ["O", 0.7067, 0.2536, 0.5057], ["O", 0.3612, 0.6009, 0.8633], ["O", 0.5545, 0.3542, 0.8499], ["O", 0.343, 0.8207, 0.8668], ["O", 0.8347, 0.0745, 0.8091], ["O", 0.5143, 0.4027, 0.5996], ["O", 0.5818, 0.8338, 0.719], ["La", 0.481, 0.6554, 0.7163], ["O", 0.1144, 0.1508, 0.9802], ["O", 0.9165, 0.4706, 0.7125], ["O", 0.8417, 0.1184, 0.6799], ["O", 0.8038, 0.7636, 0.6887], ["La", 0.9335, 0.4485, 0.9208], ["O", 0.0992, 0.6536, 0.9675], ["O", 0.9765, 0.2772, 0.5598], ["O", 0.0947, 0.0343, 0.6005], ["O", 0.8777, 0.8803, 0.8704], ["O", 0.7295, 0.2218, 0.5859], ["O", 0.4448, 0.0558, 0.7449], ["O", 0.3973, 0.4001, 0.4752], ["O", 0.5967, 0.0441, 0.4927], ["Ta", 0.6265, 0.6562, 0.5282], ["O", 0.3328, 0.7619, 0.6827], ["O", 0.1216, 0.0833, 0.8113], ["La", 0.6858, 0.8616, 0.6338], ["O", 0.1486, 0.4364, 0.9348], ["O", 0.7565, 0.7353, 0.511], ["O", 0.6667, 0.6327, 0.7462], ["O", 0.1134, 0.8358, 0.8404], ["La", 0.9537, 0.2562, 0.7119], ["O", 0.421, 0.0451, 0.8511], ["O", 0.7335, 0.4587, 0.9417], ["O", 0.4767, 0.2067, 0.9], ["O", 0.3503, 0.237, 0.8048], ["O", 0.8809, 0.8866, 0.4668], ["La", 0.0941, 0.4103, 0.6002], ["O", 0.5993, 0.1468, 0.8132], ["O", 0.6685, 0.557, 0.5695], ["O", 0.8282, 0.9328, 0.738], ["La", 0.9569, 0.9364, 0.6872], ["O", 0.731, 0.4718, 0.6501], ["O", 0.9445, 0.3649, 0.8578], ["O", 0.067, 0.1017, 0.7117], ["O", 0.3429, 0.5443, 0.939], ["O", 0.0265, 0.2619, 0.6455], ["La", 0.3904, 0.324, 0.5472], ["O", 0.3981, 0.16, 0.6659], ["O", 0.5753, 0.5728, 0.4841], ["O", 0.7918, 0.2602, 0.7545], ["La", 0.8969, 0.1316, 0.6101], ["La", 0.7772, 0.2657, 0.8278], ["La", 0.9556, 0.9201, 0.8002], ["O", 0.0537, 0.9945, 0.5012], ["La", 0.921, 0.5457, 0.8125], ["O", 0.5834, 0.1267, 0.9785], ["O", 0.7516, 0.4644, 0.8031], ["O", 0.6765, 0.8707, 0.7918], ["La", 0.4242, 0.273, 0.7317], ["Ta", 0.148, 0.6423, 0.5269], ["O", 0.0915, 0.9435, 0.9265], ["La", 0.1368, 0.4703, 0.7207], ["Ta", 0.1985, 0.7949, 0.7142], ["O", 0.3082, 0.0422, 0.9392], ["O", 0.8745, 0.4093, 0.4762], ["O", 0.3988, 0.9183, 0.4743], ["Ta", 0.2475, 0.5069, 0.8933], ["O", 0.7925, 0.1515, 0.8882], ["O", 0.2634, 0.7222, 0.5031], ["O", 0.8928, 0.7674, 0.9595], ["La", 0.4829, 0.901, 0.7933], ["La", 0.9571, 0.1132, 0.9215], ["O", 0.2718, 0.21, 0.504], ["O", 0.5101, 0.4425, 0.7597], ["La", 0.1173, 0.1493, 0.5381], ["La", 0.5653, 0.5417, 0.8146], ["La", 0.4578, 0.9508, 0.546], ["O", 0.634, 0.6549, 0.9806], ["O", 0.6058, 0.2564, 0.703], ["La", 0.4326, 0.9577, 0.6814], ["O", 0.0507, 0.582, 0.4881], ["La", 0.2168, 0.0563, 0.7521], ["La", 0.1871, 0.859, 0.6146], ["O", 0.1262, 0.1745, 0.8907], ["O", 0.6928, 0.9391, 0.9372], ["Ta", 0.7409, 0.7809, 0.7449], ["O", 0.4229, 0.3217, 0.9707], ["O", 0.5651, 0.8297, 0.8776], ["O", 0.881, 0.6196, 0.8831], ["O", 0.1979, 0.6535, 0.7442], ["La", 0.7011, 0.4265, 0.7262], ["O", 0.0818, 0.884, 0.7441], ["O", 0.6139, 0.0237, 0.6623], ["O", 0.2237, 0.9563, 0.6822], ["La", 0.5704, 0.2064, 0.6343], ["La", 0.0235, 0.7632, 0.9009], ["Ta", 0.4519, 0.7259, 0.895], ["O", 0.9253, 0.508, 0.5913], ["La", 0.2501, 0.7084, 0.8137], ["La", 0.6984, 0.0909, 0.7348], ["O", 0.4488, 0.6977, 0.7894], ["La", 0.7336, 0.7292, 0.9213], ["O", 0.1308, 0.5821, 0.8633], ["O", 0.2384, 0.2611, 0.5873], ["O", 0.2148, 0.526, 0.5555], ["La", 0.2039, 0.1602, 0.651], ["Ta", 0.472, 0.2051, 0.8406], ["O", 0.8297, 0.0632, 0.54], ["O", 0.5154, 0.1657, 0.5592], ["La", 0.2577, 0.2459, 0.9404], ["O", 0.5131, 0.4865, 0.6781], ["O", 0.5256, 0.7587, 0.5474], ["O", 0.0623, 0.4134, 0.7831], ["O", 0.8688, 0.9124, 0.6141], ["O", 0.936, 0.2833, 0.9594], ["O", 0.639, 0.9793, 0.5727], ["La", 0.7234, 0.9857, 0.8582], ["O", 0.2967, 0.8649, 0.7601], ["Ta", 0.5915, 0.52, 0.6299]]}, "definitions": "The barrier for holes is the channel's valence edge less the insulator's, and that for electrons is the insulator's conduction edge less the channel's. By our own rule, the glass's valence edge passes over one filled level for every 20 anions, which in oxides usually puts it 0.2 to 0.7 eV under the highest, and with nitrogen can put it further. Its conduction edge passes over up to as many empty levels that are spread over fewer than ten atoms.", "run_times": ["r²SCAN and HSE06 on the channel's crystal in our DFT code (8 atoms): 279 s on 16 vCPUs (AMD EPYC).", "melt, quench and vibrations of the glass with PET-MAD, 6 runs (92 atoms): 777 to 932 s each on 4 vCPUs (Intel Xeon).", "r²SCAN relaxation of the glass in our DFT code, 6 runs (92 atoms): 192 to 1,017 s each on 16 vCPUs (AMD EPYC, Intel Xeon).", "levels of the glass in our DFT code, once with HSE06 and twice with dielectric-dependent PBE0, 6 runs (92 atoms): 218 to 322 s each on 16 vCPUs (AMD EPYC).", "melt and quench of the insulator on the channel with PET-MAD, 10 runs (224 atoms): 436 to 1,439 s each on 16 vCPUs (AMD EPYC, Intel Xeon).", "r²SCAN relaxation of the stack in our DFT code, 10 runs (224 atoms): 288 to 660 s each on 16 vCPUs (AMD EPYC, Intel Xeon)."]}